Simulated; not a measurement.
{"formula": "PbHgCdF6", "space_group": "P-31c", "property": "effective masses", "method": {"name": "r²SCAN without spin–orbit coupling or phonons, as the bare bands' conductivity masses, averaged over each edge's carriers at 300 K", "program": "The DFT code and BoltzTraP2 26.3.1", "known_error": "In our tests against HSE06 with spin–orbit coupling, r²SCAN's mean masses were 8% off for the electrons of 12 semiconductors and 13% off for the holes of nine, which were mostly too light."}, "notes": ["A carrier's mass is the harmonic mean over directions.", "The distance to the next band is the least at one k-point, among the states within 0.1 eV of the edge.", "Spin–orbit coupling on its heavy atoms can change the masses markedly.", "Coordinates of k are in the reciprocal axes of the conventional cell.", "The remaining notes are on the crystal's structure and ground state.", "Without spin–orbit coupling, the gap in r²SCAN of a halide of Tl or Pb is typically about 10% too narrow."], "values": {"electron_mass_mₑ": 0.81, "electron_masses_by_direction_mₑ": {"in the ab plane": 0.75, "along c": 0.95}, "electron_density_of_states_mass_mₑ": 0.78, "effective_density_of_conduction_states_at_300_K_per_cm3": 1.7e+19, "conduction_bottom_at": "Γ", "distance_to_the_next_conduction_band_eV": 0.44, "hole_mass_mₑ": 1.4, "hole_masses_by_direction_mₑ": {"in the ab plane": 1.5, "along c": 1.3}, "hole_density_of_states_mass_mₑ": 2.2, "effective_density_of_valence_states_at_300_K_per_cm3": 8e+19, "valence_top_at": "near k = (0.67, −0.33, 0.49)", "distance_to_the_next_valence_band_eV": 0.45}, "structure": {"cell": {"a": 5.992, "c": 9.925}, "sites": [["Pb", "2b", 0, 0, 0], ["Hg", "2c", "1/3", "2/3", 0.25], ["Cd", "2d", "2/3", "1/3", 0.25], ["F", "12i", 0.0099, 0.3488, 0.635]], "relaxed_in": "r²SCAN", "starting_structure": "a calculated one from the Alexandria database"}, "ground_state": {"method": "r²SCAN", "program": "dft", "energy_above_hull_meV_per_atom": 65, "magnetic_order": "none"}, "run_times": {"this_property": ["r²SCAN single point with band energies, 2 runs (18 atoms, 48 k-points): 7 s (bands at 1 k-point) and 23 s (bands at 32 k-points) on 4 vCPUs (Intel Xeon).", "r²SCAN single point with band energies, 4 runs (18 atoms, 48 k-points): from 10 s (bands at 68 k-points) to 35 s (bands at 320 k-points) on 16 vCPUs (Intel Xeon), summing to 87 s.", "BoltzTraP2, band interpolation and Boltzmann transport (18 atoms, 4 bands, 263 irreducible k-points): 4 s on 4 vCPUs (AMD EPYC).", "Together these used 25 vCPU-minutes."]}}